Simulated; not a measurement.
{"formula": "SrAuF6", "space_group": "P-1", "property": "electric field gradients and quadrupole couplings", "method": {"name": "r²SCAN", "program": "dft", "known_error": "These runs use the DFT code's usual PAW data, as the ground state did."}, "notes": ["The gradients are for atoms at rest. Vzz is the tensor's principal value of largest size. A coupling is the size of eQVzz/h, for the isotope's tabulated quadrupole moment Q (Stone, IAEA, INDC(NDS)-0833, 2021). A site's number counts its element's sites in the structure's order.", "Spin–orbit coupling is left out, which can move the gradients at and beside Au. In our tests it moved some heavy elements' by next to nothing, and Bi's in Bi₂Se₃ by over half.", "The gradients are those of the magnetic state, whose order, uneven filling of the orbitals or slight distortion can give a site a gradient or an asymmetry that the structure's symmetry forbids. Where it makes a site's atoms differ, the largest is given. An NQR line leaves out the hyperfine field of that order, which would split it.", "The remaining notes are on the crystal's structure and ground state.", "r²SCAN can choose the wrong magnetic order, or give one to a crystal that really has none."], "caution": "The crystal's structure or ground state is in some doubt; see the notes after the results.", "structure": {"cell": {"a": 4.472, "b": 4.907, "c": 6.113, "alpha": 99.79, "beta": 126.64, "gamma": 83.08}, "sites": [["Sr", "1a", 0, 0, 0], ["Au", "1g", 0, 0.5, 0.5], ["F", "2i", 0.1182, 0.5643, 0.2559], ["F", "2i", 0.2822, 0.1548, 0.5415], ["F", "2i", 0.4178, 0.7561, 0.8646]], "relaxed_in": "r²SCAN", "starting_structure": "a calculated one from the Open Quantum Materials Database"}, "values": {"sites": {"Sr": {"Vzz_1e21_V_per_m2": -5.8, "asymmetry": 0.31, "isotope": "87Sr", "quadrupole_coupling_size_MHz": 42.8, "highest_NQR_line_MHz": 7.07}, "Au": {"Vzz_1e21_V_per_m2": -22.4, "asymmetry": 0.19, "Vzz_axis": "towards a neighbouring F", "isotope": "197Au", "quadrupole_coupling_size_MHz": 296, "highest_NQR_line_MHz": 149}, "F1": {"Vzz_1e21_V_per_m2": 24.0, "asymmetry": 0.17}, "F2": {"Vzz_1e21_V_per_m2": 24.0, "asymmetry": 0.18}, "F3": {"Vzz_1e21_V_per_m2": 15.2, "asymmetry": 0.29}}}, "ground_state": {"method": "r²SCAN", "program": "dft", "energy_above_hull_meV_per_atom": 26, "magnetic_order": "antiferromagnetic"}, "notes_on_the_results": {"notes": ["By Löwdin's projections in the DFT code, Au's d orbitals hold 8.54 electrons, and dxy + dx²−y² − (dxz + dyz)/2 − dz² is −0.48, with z along the axis of Vzz. These counts move charge from anions to cations, so they compare only between sites with like neighbours, and to about 0.03 electron. A positive imbalance makes Vzz more positive, but uneven p orbitals, which aren't counted, often outweigh it.", "The gradient at Au is less sure than the known error says. Those of linear gold(I) were 11 to 38% too small, and those of square-planar gold(III) up to 1.9 mm/s off, most of all where the measured one is near zero.", "The remaining notes are on the crystal's structure and ground state.", "The crystal's relaxation moved far from the starting structure.", "Without a U, the gap in r²SCAN of a compound with moments on an open d shell can be several times too narrow."]}, "run_times": {"this_property": ["r²SCAN single point with electric field gradients (16 atoms, 192 k-points, spin-polarised): 42 s on 16 vCPUs (Intel Xeon).", "r²SCAN single point (16 atoms, 192 k-points, spin-polarised): 28 s on 16 vCPUs (AMD EPYC).", "Together these used 19 vCPU-minutes."]}}